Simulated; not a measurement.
{"formula": "Ba3CuFe2O9", "space_group": "C2/m", "property": "Bader charges", "method": {"name": "r²SCAN+U (U = 3 eV on Cu and 2.5 eV on Fe), with Bader's analysis of the density", "program": "our DFT code", "known_error": "In our tests on over 100 crystals, our DFT code's and VASP's mean charges of an element differed by 0.01 e in the median, and by about 0.3 e at most, in perchlorates, where our DFT code's match a calculation with all the electrons."}, "notes": ["Sites are numbered by element in the order of the structure's list, and are given only where an element's atoms differ by 0.05 e or more.", "A Bader charge is not an oxidation state: in a salt it's usually smaller, and in an alloy it also counts how the atoms share the space.", "Our own script averages the atoms' charges, and gives any maximum of the density on a bond between two like atoms of a non-metal or metalloid to those atoms.", "Electrons between the atoms, as in an electride, count as an atom's unless the density has a maximum there.", "The remaining notes are on the crystal's structure and ground state.", "r²SCAN+U can choose the wrong magnetic order, or give one to a crystal that really has none.", "With a U, an order of the d orbitals can distort a crystal far more than it really does."], "caution": "The crystal's structure or ground state is in some doubt; see the notes after the results.", "structure": {"cell": {"a": 9.941, "b": 5.518, "c": 6.909, "beta": 93.38}, "sites": [["Ba", "2a", 0, 0, 0], ["Ba", "4i", 0.3315, 0, 0.6652], ["Cu", "2c", 0, 0, 0.5], ["Fe", "4i", 0.3373, 0, 0.167], ["O", "2b", 0, 0.5, 0], ["O", "4e", 0.25, 0.25, 0], ["O", "4i", 0.1929, 0, 0.3111], ["O", "8j", 0.0773, 0.2484, 0.6701]], "relaxed_in": "r²SCAN+U (U = 3 eV on Cu and 2.5 eV on Fe)", "starting_structure": "a calculated one from the Alexandria database"}, "values": {"mean_charges_e": {"Ba": 1.59, "Cu": 1.28, "Fe": 1.93, "O": -1.1}, "charges_of_unlike_sites_e": {"O1": -1.21, "O2": -1.1, "O3": -1.05, "O4": -1.1}, "mean_basin_volumes_Å3": {"Ba": 20.2, "Cu": 8.6, "Fe": 6.9, "O": 11.8}}, "ground_state": {"method": "r²SCAN+U", "program": "our DFT code", "energy_above_hull_meV_per_atom": 99, "magnetic_order": "ferromagnetic"}, "notes_on_the_results": {"notes": ["The remaining notes are on the crystal's structure and ground state.", "The crystal's relaxation began in space group P-3m1 with 15 atoms in the primitive cell, and didn't keep that symmetry.", "The crystal comes out as a metal with its U, which suits insulators: a U favours moments, and an order of charges or orbitals that would open a gap can be missed."]}, "run_times": {"this_property": ["Our DFT code, r²SCAN+U single point with Bader charges (15 atoms, 480 k-points, spin-polarised): 72 s on 16 vCPUs (AMD EPYC)."]}}